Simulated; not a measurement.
{"formula": "Ca2FeReO6", "space_group": "P2_1/c", "property": "relaxed structure and formation energy", "method": {"name": "r²SCAN+U (U = 2.5 eV on Fe)", "program": "dft", "known_error": "On oxides and halides with a U in our tests, it missed measured formation enthalpies by 0.03 eV per atom and volumes by 1% on average. Its competing phases and elements may have used any of our builds. Put on one zero, their energies agreed within 0.13 meV per atom in nine of ten, but about one magnetic run in fifty ended in another state."}, "notes": ["A learned potential took the relaxation's first steps, and DFT finished it. No distortion of lower symmetry was looked for, except any that an order of spins or orbitals brings, so the crystal may be unstable against one.", "The values with spin–orbit coupling rest on a further run, with no atom moved and the spins started along c. All the others leave it out.", "The hull is built from a list of measured and predicted phases of these elements, in the same method. Most of those were relaxed by a learned potential and then loosely by DFT, which in a few left the potential's cell as it was.", "The energies of the metals with a U, and of O₂, F₂ and Cl₂, each have a shift that is fitted to measured formation enthalpies.", "A label such as O1 counts that element's sites, in the structure's order.", "The formation energy is relative to fcc Ca, Fe's fitted energy, hcp Re and O₂'s fitted energy.", "Our list of phases has no other structure of this formula, so none was compared.", "The magnetic orders were compared without spin–orbit coupling, which is strong on Re, and can change which is lowest.", "r²SCAN+U can choose the wrong magnetic order, or give one to a crystal that really has none."], "caution": "Some of these results are doubtful; see the notes after them.", "structure": {"cell": {"a": 5.416, "b": 5.641, "c": 9.308, "beta": 124.95}, "sites": [["Ca", "4e", 0.2325, 0.0593, 0.7465], ["Fe", "2a", 0, 0, 0], ["Re", "2d", 0.5, 0, 0.5], ["O", "4e", 0.1619, 0.1896, 0.4518], ["O", "4e", 0.2736, 0.7215, 0.4515], ["O", "4e", 0.3489, 0.0298, 0.2543]], "relaxed_in": "r²SCAN+U (U = 2.5 eV on Fe)", "before_relaxation": {"source": "a calculated one from the Materials Project", "space_group": "P2_1/c", "cell": {"a": 5.385, "b": 5.557, "c": 9.366, "beta": 124.94}, "sites": [["Ca", "4e", 0.2366, 0.0517, 0.749], ["Fe", "2a", 0, 0, 0], ["Re", "2d", 0.5, 0, 0.5], ["O", "4e", 0.1632, 0.2006, 0.4556], ["O", "4e", 0.2574, 0.7093, 0.4543], ["O", "4e", 0.3399, 0.0252, 0.2545]]}}, "values": {"formation_energy_eV_per_atom": -2.486, "energy_above_hull_meV_per_atom": 0, "band_gap_eV": 0.14, "gap_is_direct": false, "least_direct_gap_eV": 0.2, "density_g_per_cm3": 5.96, "volume_Å3_per_atom": 11.66, "magnetic_order": "ferrimagnetic", "kind_of_order_is_decided_in_this_method": true, "net_moment_μB_per_formula_unit": 3.0, "formation_energy_with_spin_orbit_eV_per_atom": -2.482, "band_gap_with_spin_orbit_eV": 0.16, "dimensions_of_bonding": 3, "is_polar": false, "nearest_neighbours_Å": {"Re–O": 1.88, "Fe–O": 2.02, "Ca–O": 2.33}, "neighbours": {"Ca": "8 O at 2.33 to 2.70 Å [1 more O at 3.18 Å]", "Fe": "6 O (2 at 2.02, 2 at 2.12 and 2 at 2.17 Å) [FeO₆ octahedron]", "Re": "6 O (2 at 1.88, 2 at 1.94 and 2 at 1.95 Å) [ReO₆ octahedron]", "O1": "1 Re at 1.94 Å, 1 Fe at 2.12 Å and 3 Ca (1 at 2.33, 1 at 2.58 and 1 at 2.65 Å)", "O2": "1 Re at 1.88 Å, 1 Fe at 2.17 Å and 3 Ca (1 at 2.39, 1 at 2.58 and 1 at 2.70 Å)", "O3": "1 Re at 1.95 Å, 1 Fe at 2.02 Å (Re–O–Fe 148°) and 2 Ca at 2.33 and 2.39 Å"}, "shortest_distances_of_other_pairs_Å": {"Ca–Fe": 3.12, "Ca–Re": 3.15, "Ca–Ca": 3.81, "Fe–Re": 3.82}, "lowest_mixture_of_other_formulas": [{"formula": "Ca5Re2O12", "space_group": "R-3c", "share_of_atoms": 0.724, "formation_energy_eV_per_atom": -2.786, "structure_is_from": "the Materials Project"}, {"formula": "Fe3O4", "space_group": "Imma", "share_of_atoms": 0.167, "formation_energy_eV_per_atom": -1.65, "structure_is_from": "the Materials Project"}, {"formula": "CaFe3O5", "space_group": "Cmcm", "share_of_atoms": 0.086, "formation_energy_eV_per_atom": -2.031, "structure_is_from": "the Materials Project"}, {"formula": "Re", "share_of_atoms": 0.024}], "energy_above_that_mixture_meV_per_atom": -20}, "measured": ["The measured magnetic order is ferrimagnetic, with Fe and Re moments opposed, at 2 K, by neutron diffraction, on a powder (Westerburg et al., arXiv:cond-mat/0004275, 2000).", "The measured ordered moment of its Fe atoms is 4 ± 0.2 μB, in one of two coexisting monoclinic phases, at 2 K, by neutron diffraction, on a powder (Westerburg et al., arXiv:cond-mat/0004275, 2000).", "The measured Curie temperature is 539 K, by thermogravimetry, on a polycrystal (Alamelu et al., Journal of Applied Physics, 2002).", "A real order can be non-collinear, or repeat over a longer distance than any of the few arrangements that are calculated.", "An ordered moment that is measured by neutrons includes the orbital part, and in an antiferromagnet is lowered by zero-point fluctuations of the spins, while a calculated one is the spin within a sphere.", "Measured: band gap 0.05 eV (monoclinic double perovskite, approximate, below 150 K, photoelectron spectroscopy).", "Measured: saturation moment per atom 0.312 μB (polycrystal, 4 K, extraction magnetometry at 30 T).", "Measured: saturation moment per atom 0.22 μB (double perovskite, 4.2 K, at 5 T)."], "notes_on_the_results": {"notes": ["Through its 8 O, Ca shares faces with 1 Fe and 1 Re, edges with 4 Ca, 2 Fe and 2 Re, and corners with 6 Ca, 1 Fe and 1 Re. Through its 6 O, Fe shares faces with 2 Ca, edges with 4 Ca, and corners with 2 Ca and 6 Re. Through its 6 O, Re shares faces with 2 Ca, edges with 4 Ca, and corners with 2 Ca and 6 Fe.", "Occupations of the d shells' natural orbitals, out of 1 for each spin, with U = 2.5 eV on Fe: Fe, majority 1.00 × 2, 0.99, 0.98 × 2 and minority 0.89, 0.15, 0.09, 0.07, 0.06.", "The electrons with a U may settle in several states, and this is the lowest that a search found in this cell.", "The band gap is indirect, from a point near k = (0.5, 0.33, 0) to a point near k = (0.34, 0, −0.15). Both edges of the gap belong to the minority spin. The least direct gap within one spin lies at a point near k = (0.5, 0.33, 0). Here k is in the reciprocal axes of the conventional cell.", "Spin–orbit coupling changes the gap by at most a third, and on average narrows the direct gaps by under a third of the least one, so the bands are taken not to be inverted by it.", "The crystal has moments on Re, which has no U, and in our tests on such compounds so narrow a gap in r²SCAN+U was typically a seventh of HSE06's."]}, "run_times": {"relaxation_and_ground_state": ["r²SCAN+U single point, 6 runs (20 atoms): from 14 s (24 k-points, spin-polarised, light settings) to 36 s (36 k-points, spin-polarised) on 4 vCPUs (AMD EPYC), summing to 2.4 min.", "r²SCAN+U single point, 21 runs (spin-polarised): from 13 s (20 atoms, 90 k-points, light settings) to 39 s (40 atoms, 48 k-points, light settings) on 16 vCPUs, summing to 8.9 min.", "r²SCAN+U search for the lowest filling of the orbitals, 2 runs (20 atoms, 12 k-points, spin-polarised, light settings): 24 s to 4.5 min each on 4 vCPUs (AMD EPYC).", "r²SCAN+U relaxation, 2 runs (20 atoms, spin-polarised): 35 s (90 k-points, 7 steps) and 72 s (168 k-points, 10 steps) on 16 vCPUs (AMD EPYC).", "r²SCAN+U single point with band energies, 4 runs (20 atoms, spin-polarised): from 18 s (60 k-points, bands at 18 k-points) to 55 s (168 k-points, bands at 167 k-points) on 16 vCPUs (AMD EPYC), summing to 2.1 min.", "r²SCAN+U+SOC single point with band energies, 2 runs (20 atoms, 60 k-points): 2.3 min (bands at 18 k-points) and 11 min (with a search for the band edges over many further k-points) on 16 vCPUs (AMD EPYC).", "Together these used 7.5 vCPU-hours."]}}